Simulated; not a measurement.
{"material": "amorphous Sb₁₅Se₇₅Te₁₀", "nominal_atomic_percent": {"Sb": 15.0, "Se": 75.0, "Te": 10.0}, "how_its_cells_were_made": "A learned potential (a NEP) cooled 6 melts of about 100 atoms (starting temperature 1200 K) at 0.7 K/ps, under 0.3 GPa, and another, PET-MAD, annealed them. VASP, in r²SCAN+rVV10 without spin, then relaxed each glass's atoms and volume at 0 K. The melts were cooled under a load, which was chosen to bring six trial glasses near their measured densities. So fast a quench leaves more disorder than a real glass has, and the composition may really crystallise or unmix.", "cell": "Number 3 of 6. One cell's values scatter about the glass's.", "atoms_in_the_cell": {"Sb": 14, "Se": 73, "Te": 10}, "structure": {"method": "A learned potential's quench, last relaxed in r²SCAN+rVV10 by our DFT code.", "cubic_cell_side_angstrom": 14.508, "positions_angstrom": {"Sb": [[11.0, 12.43, 1.13], [5.25, 14.43, 12.32], [7.7, 11.55, 3.45], [9.34, 9.4, 6.03], [1.41, 13.23, 14.37], [6.91, 3.44, 2.93], [5.59, 9.12, 4.87], [9.33, 0.33, 4.53], [4.37, 1.34, 1.03], [4.48, 12.65, 9.06], [12.49, 6.07, 13.88], [12.7, 0.34, 12.3], [9.29, 6.8, 9.06], [7.94, 0.02, 0.58]], "Se": [[0.85, 6.36, 11.27], [5.08, 13.41, 0.24], [2.15, 0.36, 2.25], [7.96, 14.49, 6.78], [0.46, 11.85, 12.11], [8.72, 3.33, 8.36], [3.13, 13.8, 10.95], [14.27, 4.75, 9.89], [3.46, 10.4, 5.65], [13.66, 8.75, 3.72], [5.11, 7.04, 6.37], [0.49, 8.41, 10.19], [3.73, 12.25, 4.2], [3.0, 10.58, 9.82], [12.38, 4.03, 11.09], [6.32, 5.31, 11.42], [2.98, 5.04, 4.04], [10.41, 0.43, 1.42], [8.73, 9.0, 3.53], [5.58, 1.66, 9.52], [4.21, 9.98, 0.89], [0.06, 3.06, 3.71], [6.66, 6.53, 9.44], [8.75, 6.92, 6.49], [5.72, 6.73, 13.26], [0.09, 1.41, 9.26], [13.44, 13.99, 3.4], [12.04, 8.02, 1.1], [13.61, 14.38, 0.25], [8.22, 3.78, 14.27], [10.02, 9.18, 0.59], [5.93, 10.08, 12.28], [9.59, 6.65, 12.67], [9.53, 9.3, 9.55], [11.05, 12.17, 12.91], [9.8, 9.04, 12.73], [0.16, 6.05, 0.98], [6.25, 6.07, 2.74], [10.82, 12.66, 8.0], [7.0, 0.01, 3.33], [6.13, 3.02, 13.63], [0.24, 13.62, 8.74], [3.8, 2.86, 4.42], [7.04, 10.59, 6.47], [13.34, 6.58, 5.03], [5.94, 3.25, 5.34], [14.12, 7.19, 7.07], [6.64, 12.19, 11.44], [3.44, 3.37, 7.6], [4.44, 8.73, 9.51], [10.34, 1.45, 12.47], [0.55, 11.42, 1.69], [3.05, 1.66, 13.36], [12.11, 8.28, 7.84], [11.46, 1.55, 6.46], [7.58, 2.74, 10.27], [4.02, 5.64, 2.02], [0.25, 10.03, 5.27], [1.38, 7.71, 14.35], [4.67, 13.91, 5.6], [8.82, 14.15, 12.37], [3.29, 7.74, 7.65], [11.54, 4.16, 0.84], [14.08, 13.48, 5.63], [8.37, 11.9, 0.78], [13.47, 2.86, 12.84], [1.43, 4.36, 7.19], [14.07, 2.62, 7.31], [13.04, 11.48, 6.17], [10.03, 12.29, 4.25], [9.26, 3.84, 3.98], [12.65, 1.72, 3.48], [3.1, 14.11, 7.33]], "Te": [[9.9, 0.86, 8.26], [1.22, 2.65, 1.48], [12.62, 12.53, 9.71], [12.36, 8.82, 10.36], [3.59, 3.09, 10.16], [13.1, 10.52, 13.12], [7.87, 6.44, 0.18], [2.0, 9.31, 1.86], [10.39, 5.7, 2.6], [3.46, 10.35, 12.79]]}}, "density": {"method": "The volume that VASP's r²SCAN+rVV10 gave after the learned potential's quench.", "known_error": "It was about 4% under the measured density in 32 chalcogenide glasses and films.", "g_per_cm3": 4.76}, "thermal_conductivity": {"method": "Calculated by the harmonic theory of Allen and Feldman, in r²SCAN+rVV10 without spin, by our plane-wave PAW DFT code. That relaxed the cell's atoms again at its volume, to 0.003 eV/Å, and found its force constants by perturbation theory, at 300 eV and Γ. They were interpolated to 4×4×4 wavevectors. The long-ranged forces of the Born charges are left out in this cell, where the filled and empty levels at that k-point, which may be a defect's, lie within 0.5 eV, and the levels there are smeared by 0.05 eV. A mode's diffusivity sums its couplings to the others by the heat flux, and we gave that sum's delta function a Gaussian's standard deviation of 0.32 meV, which is four spacings of the lower half of the modes. The modes have Bose–Einstein statistics, and the structure is frozen at every temperature. Anharmonicity, the long free paths of sound waves, any electrons' heat and a film's interfaces are left out.", "known_error": "It usually reads low, and it failed its check on changes. For about 35 chalcogenide glasses and films at room temperature, it gave a median of about 0.75 of the measured value, and 0.6 to 1.15 for eight in ten. Most bulk selenides read about 0.7, as did Ge₂Sb₂Te₅, the best-measured film, while one laboratory's films and two Te-rich glasses mostly read high. It followed the changes among bulk Ge–Ga–Se glasses, but among like tellurides it did worse than assuming none. Other temperatures are unchecked, and many such glasses soften or crystallise below 600 K.", "cautions": ["Some of these results are doubtful; see the notes after them."], "at_300_k_w_per_m_k": 0.144, "along_x_y_and_z_at_300_k_w_per_m_k": [0.145, 0.139, 0.148], "by_temperature_w_per_m_k": {"100 K": 0.136, "150 K": 0.141, "200 K": 0.143, "250 K": 0.144, "300 K": 0.144, "400 K": 0.145, "500 K": 0.145, "600 K": 0.145}, "notes_on_the_results": {"cautions": ["In this cell, some interpolated modes away from Γ are imaginary, and are left out."]}}, "run_times": ["r²SCAN+rVV10 relaxation, perturbation theory and Allen–Feldman sums in our DFT code (97 atoms): 1,018 s on 16 vCPUs (AMD EPYC)."]}